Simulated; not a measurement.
{"formula": "TiV5Ir2", "space_group": "P-4m2", "property": "electric field gradients and quadrupole couplings", "method": {"name": "r²SCAN", "program": "dft", "known_error": "These runs use's own PAW data, which differ from the ground state's."}, "notes": ["The gradients are for atoms at rest. Vzz is the tensor's principal value of largest size. A coupling is the size of eQVzz/h, for the isotope's tabulated quadrupole moment Q (Stone, IAEA, INDC(NDS)-0833, 2021). A site's number counts its element's sites in the structure's order.", "Spin–orbit coupling is left out, which can move the gradients at and beside Ir. In our tests it moved some heavy elements' by next to nothing, and Bi's in Bi₂Se₃ by over half."], "caution": "Some of these results are doubtful; see the notes after them.", "structure": {"cell": {"a": 4.788, "c": 4.802}, "sites": [["Ti", "1a", 0, 0, 0], ["V", "1d", 0, 0, 0.5], ["V", "4k", 0.2515, 0.5, 0.2485], ["Ir", "2g", 0, 0.5, 0.7458]], "relaxed_in": "r²SCAN", "starting_structure": "a calculated one from the Open Quantum Materials Database"}, "values": {"sites": {"Ti": {"Vzz_1e21_V_per_m2": 3.6, "asymmetry": 0.0, "isotope": "49Ti", "quadrupole_coupling_size_MHz": 21.5, "highest_NQR_line_MHz": 4.61}, "V1": {"Vzz_1e21_V_per_m2": 2.43, "asymmetry": 0.0, "isotope": "51V", "quadrupole_coupling_size_MHz": 3.06, "highest_NQR_line_MHz": 0.655}, "V2": {"Vzz_1e21_V_per_m2": 1.05, "asymmetry": 0.45, "isotope": "51V", "quadrupole_coupling_size_MHz": 1.32, "highest_NQR_line_MHz": 0.276}, "Ir": {"Vzz_1e21_V_per_m2": -2.77, "asymmetry": 0.26, "Vzz_axis": "at right angles to c", "isotope": "191Ir", "quadrupole_coupling_size_MHz": 54.7, "highest_NQR_line_MHz": 27.6}}}, "ground_state": {"method": "r²SCAN", "program": "dft", "energy_above_hull_meV_per_atom": 20, "magnetic_order": "none"}, "notes_on_the_results": {"notes": ["By Löwdin's projections in the DFT code, Ir's d orbitals hold 7.89 electrons, and dxy + dx²−y² − (dxz + dyz)/2 − dz² is +0.01, with z along the axis of Vzz. These counts move charge from anions to cations, so they compare only between sites with like neighbours, and to about 0.03 electron. A positive imbalance makes Vzz more positive, but uneven p orbitals, which aren't counted, often outweigh it.", "The gradient at Ir is less sure than the known error says.", "At Ti, V1 and V2, a coarser mesh of k-points may change the gradient by up to a quarter, or by 0.04 × 10²¹ V/m² where it is small."]}, "run_times": {"this_property": ["r²SCAN single point with electric field gradients (8 atoms, 3,456 k-points): 70 s on 4 vCPUs (Intel Xeon).", "r²SCAN single point with electric field gradients on a coarser k-mesh as a check (8 atoms, 1,694 k-points): 60 s on 4 vCPUs (Intel Xeon).", "r²SCAN single point (8 atoms, 810 k-points): 32 s on 4 vCPUs (AMD EPYC).", "Together these used 11 vCPU-minutes."]}}